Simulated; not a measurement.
{"material": "CuPd(110) on Ta₃N₅(110) (pseudobrookite structure)", "family": "metal films on covalent crystals", "design": {"metal": "CuPd(110)", "substrate": "Ta3N5(110)"}, "interface": "CuPd(110) on Ta₃N₅(110) (pseudobrookite structure)", "metal_structure": "caesium chloride", "model": "A clean film on a clean face, at 0 K. It is strained to a common cell with at least six of its atoms to a layer, and never to a smaller one or a multiple of that, even where the two lattices match, so it usually meets the face at many different sites. The work of adhesion is the work to part them, or twice the metal's surface energy if that is less. The contact angle follows from it by the Young–Dupré equation.", "method": "r²SCAN+rVV10 with PAW at 450 eV, in the DFT code. The learned potential PET-MAD searched for the face's reconstruction and the film's placing, and DFT relaxed the lowest that it found, with the ceramic's lower half held and the film's outer layers rigid. There is no dipole correction. Each material's crystal and surface energy, and an insulator's band edges, were calculated once beforehand, and aren't among this design's timed runs.", "check_against_measurements": {"summary": "This method failed its check. The work of adhesion was compared with published wetting, mostly read at second hand. Nearly all is of liquid drops, whose works were divided by 0.78, the median ratio of the liquids' measured tensions to the calculated surface energies. On 27 pairs, changes were 0.65 J/m² off, where 0.45 was allowed and predicting none gives 0.61, and the values were 0.7 J/m² too high on average, perhaps because the measured faces were oxidised. Changes of metal on one crystal were 0.44 off, against 0.70, and changes of crystal 0.92, against 0.36. The angle was not scored, and the height and the barrier are unchecked. Only six of the listed crystals were compared, and no film of Sb, Bi or a compound.", "properties": {}}, "warnings": ["A barrier below about 1 eV may be no barrier at all, since r²SCAN's Fermi level stops near its own conduction edge, which lies up to 0.8 eV below HSE06's.", "The film is perfectly ordered, and none of its elements is let gather at a face. Its contact angle is only formal."], "work_of_adhesion_J_per_m2": 1.82, "work_to_part_J_per_m2": 1.82, "work_to_part_before_sides_relax_J_per_m2": 2.16, "work_to_part_by_PET_MAD_J_per_m2": 1.34, "given_back_as_sides_relax_J_per_m2": {"film": 0.13, "ceramic": 0.21}, "contact_angle_degrees": 94, "metal_surface_energy_J_per_m2": 1.95, "ceramic_surface_energy_mean_of_both_faces_J_per_m2": 1.48, "first_layer_above_highest_ceramic_atom_angstrom": 1.82, "first_layer_to_nearest_ceramic_atom": {"Cu–N": {"least_angstrom": 1.87, "mean_angstrom": 2.53, "film_atoms": 9, "film_atoms_near_the_least": 4, "near_means_within_angstrom": 0.35}, "Cu–Ta": {"least_angstrom": 2.82, "mean_angstrom": 3.17, "film_atoms": 9, "film_atoms_near_the_least": 6, "near_means_within_angstrom": 0.35}, "Pd–N": {"least_angstrom": 2.05, "mean_angstrom": 2.54, "film_atoms": 9, "film_atoms_near_the_least": 4, "near_means_within_angstrom": 0.35}, "Pd–Ta": {"least_angstrom": 2.61, "mean_angstrom": 2.9, "film_atoms": 9, "film_atoms_near_the_least": 6, "near_means_within_angstrom": 0.35}}, "in_the_top_angstrom_of_a_cell_of_the_bare_face": "5 N and 3 Ta", "area_angstrom2": 112.4, "film_principal_strains": [0.0656, -0.0577], "angle_as_laid_between_film_shortest_in_plane_bond_and_face_shortest_repeat_degrees": 0.0, "k_mesh": [5, 2, 1], "electron_barrier_with_HSE06_edges_eV": 0.71, "ceramic_HSE06_gap_on_its_mesh_eV": 2.29, "barrier_range_over_the_middle_atoms_eV": 0.16, "barrier_definition": "The bulk's HSE06 conduction edge, lined up on the electrostatic potential at the slab's middle atoms, less the slab's r²SCAN+rVV10 Fermi level. The range is the span of those atoms' line-ups. That span is between single sites of a thin, relaxed slab, and isn't the mean's error. In 173 test designs the innermost atoms alone moved the mean by at most about 0.25 eV.", "bulk_HSE06_and_r2SCAN_edges_seconds_on_16_CPUs": 50, "crystals": ["Ta₃N₅ is indexed in Cmcm, with a = 3.869 Å, b = 10.242 Å, c = 10.269 Å, as DFT relaxed it. It started from the Crystallography Open Database's entry 1005006, which PET-MAD relaxed first.", "CuPd is indexed in Pm-3m, with a = 2.966 Å, as DFT relaxed it. It started from the Crystallography Open Database's entry 9008813, which PET-MAD relaxed first."], "structure_relaxed_by_PET_MAD": {"cell_angstrom": [[0.0, 5.474, 0.0], [-20.538, 0.0, 0.0], [0.0, 0.0, 28.698]], "elements": ["N", "N", "N", "N", "N", "N", "Ta", "Ta", "Ta", "Ta", "Ta", "Ta", "N", "N", "N", "N", "N", "N", "N", "N", "Ta", "Ta", "Ta", "Ta", "Ta", "Ta", "N", "N", "N", "N", "N", "N", "N", "N", "N", "N", "N", "N", "Ta", "Ta", "Ta", "Ta", "Ta", "Ta", "N", "N", "N", "N", "N", "N", "N", "N", "Ta", "Ta", "Ta", "Ta", "Ta", "Ta", "N", "N", "N", "N", "N", "N", "N", "N", "N", "N", "N", "N", "Ta", "Ta", "Ta", "Ta", "Ta", "Ta", "N", "N", "N", "N", "N", "N", "N", "N", "Ta", "Ta", "Ta", "Ta", "Ta", "Ta", "N", "N", "N", "N", "N", "N", "Pd", "Pd", "Pd", "Pd", "Pd", "Pd", "Pd", "Pd", "Pd", "Cu", "Cu", "Cu", "Cu", "Cu", "Cu", "Cu", "Cu", "Cu", "Pd", "Pd", "Pd", "Pd", "Pd", "Pd", "Pd", "Pd", "Pd", "Cu", "Cu", "Cu", "Cu", "Cu", "Cu", "Cu", "Cu", "Cu", "Pd", "Pd", "Pd", "Pd", "Pd", "Pd", "Pd", "Pd", "Pd", "Cu", "Cu", "Cu", "Cu", "Cu", "Cu", "Cu", "Cu", "Cu", "Pd", "Pd", "Pd", "Pd", "Pd", "Pd", "Pd", "Pd", "Pd", "Cu", "Cu", "Cu", "Cu", "Cu", "Cu", "Cu", "Cu", "Cu"], "positions_angstrom": [[-0.776, 0.036, 5.5], [-11.045, 0.036, 5.5], [-4.36, 0.037, 5.501], [-14.629, 0.037, 5.501], [-7.702, 4.826, 5.829], [-17.972, 4.826, 5.829], [-2.567, 4.678, 6.057], [-12.836, 4.678, 6.057], [-5.754, 4.143, 6.212], [-16.023, 4.143, 6.212], [-9.651, 4.142, 6.213], [-19.92, 4.142, 6.213], [-1.256, 3.118, 6.431], [-11.525, 3.118, 6.431], [-3.881, 3.115, 6.414], [-14.15, 3.115, 6.414], [-9.062, 2.206, 6.679], [-19.332, 2.206, 6.679], [-6.342, 2.207, 6.684], [-16.611, 2.207, 6.684], [-4.527, 1.451, 7.017], [-14.796, 1.451, 7.017], [-0.609, 1.45, 7.02], [-10.878, 1.45, 7.02], [-7.702, 0.859, 7.236], [-17.971, 0.859, 7.236], [-2.568, 0.352, 7.558], [-12.837, 0.352, 7.558], [-9.551, 5.156, 7.774], [-19.82, 5.156, 7.774], [-5.855, 5.155, 7.775], [-16.124, 5.155, 7.775], [-0.764, 1.585, 9.109], [-11.033, 1.585, 9.109], [-4.371, 1.586, 9.109], [-14.64, 1.586, 9.109], [-7.702, 0.893, 9.326], [-17.972, 0.893, 9.326], [-2.568, 0.529, 9.588], [-12.837, 0.529, 9.588], [-5.751, 5.379, 9.769], [-16.02, 5.379, 9.769], [-9.652, 5.379, 9.769], [-19.921, 5.379, 9.769], [-1.223, 4.551, 10.082], [-11.492, 4.551, 10.082], [-3.912, 4.551, 10.082], [-14.181, 4.551, 10.082], [-9.045, 3.646, 10.4], [-19.315, 3.653, 10.402], [-6.351, 3.642, 10.402], [-16.625, 3.64, 10.393], [-4.516, 2.814, 10.69], [-14.792, 2.815, 10.676], [-0.611, 2.813, 10.669], [-10.881, 2.816, 10.687], [-7.699, 2.185, 10.91], [-17.967, 2.188, 10.9], [-2.567, 1.826, 11.151], [-12.826, 1.839, 11.13], [-9.485, 1.143, 11.397], [-19.778, 1.163, 11.359], [-5.914, 1.136, 11.392], [-16.188, 1.134, 11.383], [-0.754, 3.024, 12.717], [-11.024, 3.05, 12.74], [-4.38, 3.03, 12.756], [-14.647, 3.023, 12.715], [-7.685, 2.387, 12.985], [-17.974, 2.341, 12.969], [-2.552, 1.893, 13.206], [-12.836, 1.882, 13.171], [-5.745, 1.305, 13.452], [-16.009, 1.295, 13.449], [-9.645, 1.324, 13.458], [-19.906, 1.282, 13.398], [-1.197, 0.517, 13.798], [-11.464, 0.506, 13.711], [-3.915, 0.477, 13.666], [-14.179, 0.448, 13.602], [-9.03, 5.153, 14.264], [-19.281, 5.022, 13.88], [-6.34, 5.154, 14.331], [-16.594, 5.175, 14.385], [-4.438, 4.135, 14.347], [-14.706, 4.11, 14.315], [-0.612, 4.111, 14.291], [-10.917, 4.146, 14.338], [-7.693, 3.591, 14.539], [-17.983, 3.602, 14.487], [-2.537, 3.371, 14.711], [-12.829, 3.337, 14.7], [-9.514, 2.682, 14.958], [-19.759, 2.64, 14.966], [-5.842, 2.648, 14.974], [-16.134, 2.667, 14.904], [-9.041, 5.617, 16.638], [-27.231, 8.015, 16.868], [-11.354, 4.187, 17.026], [-15.961, 5.331, 16.611], [-13.539, 8.223, 16.624], [-18.187, 3.89, 17.11], [-22.71, 5.846, 16.82], [-20.391, 7.699, 16.874], [-24.986, 4.165, 17.057], [-11.348, 6.846, 16.949], [-9.192, 8.296, 16.83], [-13.499, 5.532, 16.735], [-18.142, 6.571, 16.947], [-16.032, 7.98, 16.777], [-20.389, 5.015, 16.872], [-24.984, 6.885, 16.768], [-22.753, 8.565, 16.628], [-27.082, 5.419, 16.463], [-10.205, 7.835, 19.052], [-7.916, 4.092, 18.833], [-12.498, 5.843, 19.044], [-17.02, 7.742, 19.054], [-14.774, 4.056, 18.842], [-19.337, 5.82, 19.048], [-23.87, 7.785, 18.922], [-21.652, 4.031, 18.897], [-26.218, 5.907, 18.921], [-10.121, 5.181, 18.966], [-7.972, 6.81, 18.797], [-12.553, 8.507, 18.992], [-16.984, 5.102, 18.99], [-14.754, 6.79, 18.649], [-19.392, 8.511, 19.083], [-23.858, 5.145, 19.032], [-21.608, 6.795, 18.944], [-26.188, 8.618, 19.079], [-9.041, 5.878, 21.1], [-27.298, 7.703, 21.1], [-11.323, 4.054, 21.1], [-15.888, 5.878, 21.1], [-13.606, 7.703, 21.1], [-18.17, 4.054, 21.1], [-22.734, 5.878, 21.1], [-20.452, 7.703, 21.1], [-25.016, 4.054, 21.1], [-11.323, 6.791, 21.1], [-9.041, 8.616, 21.1], [-13.605, 4.966, 21.1], [-18.17, 6.791, 21.1], [-15.887, 8.616, 21.1], [-20.452, 4.966, 21.1], [-25.016, 6.791, 21.1], [-22.734, 8.616, 21.1], [-27.298, 4.966, 21.1], [-10.182, 7.703, 23.198], [-7.9, 4.054, 23.198], [-12.464, 5.878, 23.198], [-17.028, 7.703, 23.198], [-14.746, 4.054, 23.198], [-19.31, 5.878, 23.198], [-23.875, 7.703, 23.198], [-21.592, 4.054, 23.198], [-26.157, 5.878, 23.198], [-10.182, 4.966, 23.198], [-7.9, 6.791, 23.198], [-12.464, 8.616, 23.198], [-17.028, 4.966, 23.198], [-14.746, 6.791, 23.198], [-19.31, 8.616, 23.198], [-23.874, 4.966, 23.198], [-21.592, 6.791, 23.198], [-26.157, 8.616, 23.198]]}, "structure_relaxed_by_DFT": {"cell_angstrom": [[0.0, 5.474, 0.0], [-20.538, 0.0, 0.0], [0.0, 0.0, 28.698]], "elements": ["N", "N", "N", "N", "N", "N", "Ta", "Ta", "Ta", "Ta", "Ta", "Ta", "N", "N", "N", "N", "N", "N", "N", "N", "Ta", "Ta", "Ta", "Ta", "Ta", "Ta", "N", "N", "N", "N", "N", "N", "N", "N", "N", "N", "N", "N", "Ta", "Ta", "Ta", "Ta", "Ta", "Ta", "N", "N", "N", "N", "N", "N", "N", "N", "Ta", "Ta", "Ta", "Ta", "Ta", "Ta", "N", "N", "N", "N", "N", "N", "N", "N", "N", "N", "N", "N", "Ta", "Ta", "Ta", "Ta", "Ta", "Ta", "N", "N", "N", "N", "N", "N", "N", "N", "Ta", "Ta", "Ta", "Ta", "Ta", "Ta", "N", "N", "N", "N", "N", "N", "Pd", "Pd", "Pd", "Pd", "Pd", "Pd", "Pd", "Pd", "Pd", "Cu", "Cu", "Cu", "Cu", "Cu", "Cu", "Cu", "Cu", "Cu", "Pd", "Pd", "Pd", "Pd", "Pd", "Pd", "Pd", "Pd", "Pd", "Cu", "Cu", "Cu", "Cu", "Cu", "Cu", "Cu", "Cu", "Cu", "Pd", "Pd", "Pd", "Pd", "Pd", "Pd", "Pd", "Pd", "Pd", "Cu", "Cu", "Cu", "Cu", "Cu", "Cu", "Cu", "Cu", "Cu", "Pd", "Pd", "Pd", "Pd", "Pd", "Pd", "Pd", "Pd", "Pd", "Cu", "Cu", "Cu", "Cu", "Cu", "Cu", "Cu", "Cu", "Cu"], "positions_angstrom": [[-0.776, 0.036, 5.5], [-11.045, 0.036, 5.5], [-4.36, 0.037, 5.501], [-14.629, 0.037, 5.501], [-7.702, 4.826, 5.829], [-17.972, 4.826, 5.829], [-2.567, 4.678, 6.057], [-12.836, 4.678, 6.057], [-5.754, 4.143, 6.212], [-16.023, 4.143, 6.212], [-9.651, 4.142, 6.213], [-19.92, 4.142, 6.213], [-1.256, 3.118, 6.431], [-11.525, 3.118, 6.431], [-3.881, 3.115, 6.414], [-14.15, 3.115, 6.414], [-9.062, 2.206, 6.679], [-19.332, 2.206, 6.679], [-6.342, 2.207, 6.684], [-16.611, 2.207, 6.684], [-4.527, 1.451, 7.017], [-14.796, 1.451, 7.017], [-0.609, 1.45, 7.02], [-10.878, 1.45, 7.02], [-7.702, 0.859, 7.236], [-17.971, 0.859, 7.236], [-2.568, 0.352, 7.558], [-12.837, 0.352, 7.558], [-9.551, 5.156, 7.774], [-19.82, 5.156, 7.774], [-5.855, 5.155, 7.775], [-16.124, 5.155, 7.775], [-0.764, 1.585, 9.109], [-11.033, 1.585, 9.109], [-4.371, 1.586, 9.109], [-14.64, 1.586, 9.109], [-7.702, 0.893, 9.326], [-17.972, 0.893, 9.326], [-2.568, 0.529, 9.588], [-12.837, 0.529, 9.588], [-5.751, 5.379, 9.769], [-16.02, 5.379, 9.769], [-9.652, 5.379, 9.769], [-19.921, 5.379, 9.769], [-1.223, 4.551, 10.082], [-11.492, 4.551, 10.082], [-3.912, 4.551, 10.082], [-14.181, 4.551, 10.082], [-9.038, 3.644, 10.383], [-19.313, 3.649, 10.391], [-6.354, 3.641, 10.392], [-16.629, 3.642, 10.384], [-4.524, 2.82, 10.701], [-14.798, 2.821, 10.689], [-0.607, 2.819, 10.689], [-10.871, 2.824, 10.701], [-7.7, 2.202, 10.92], [-17.967, 2.205, 10.911], [-2.565, 1.84, 11.132], [-12.826, 1.856, 11.115], [-9.489, 1.14, 11.377], [-19.781, 1.155, 11.345], [-5.907, 1.132, 11.375], [-16.174, 1.134, 11.365], [-0.746, 2.986, 12.722], [-10.996, 3.02, 12.73], [-4.382, 2.998, 12.738], [-14.651, 3.008, 12.706], [-7.681, 2.36, 12.963], [-17.971, 2.307, 12.943], [-2.557, 1.867, 13.186], [-12.818, 1.871, 13.158], [-5.735, 1.278, 13.429], [-15.993, 1.258, 13.42], [-9.645, 1.295, 13.431], [-19.924, 1.253, 13.375], [-1.207, 0.482, 13.81], [-11.462, 0.484, 13.712], [-3.91, 0.447, 13.654], [-14.165, 0.443, 13.632], [-8.998, 5.11, 14.171], [-19.29, 4.991, 13.871], [-6.345, 5.127, 14.298], [-16.618, 5.134, 14.279], [-4.443, 4.121, 14.339], [-14.708, 4.097, 14.31], [-0.611, 4.095, 14.316], [-10.921, 4.14, 14.346], [-7.692, 3.558, 14.523], [-17.985, 3.559, 14.469], [-2.542, 3.299, 14.679], [-12.817, 3.295, 14.645], [-9.509, 2.636, 14.94], [-19.751, 2.584, 14.915], [-5.831, 2.602, 14.945], [-16.139, 2.63, 14.88], [-9.096, 5.632, 16.541], [-27.279, 8.012, 16.831], [-11.403, 4.215, 16.953], [-15.98, 5.354, 16.54], [-13.572, 8.265, 16.572], [-18.215, 3.92, 17.039], [-22.739, 5.846, 16.726], [-20.434, 7.756, 16.82], [-25.027, 4.163, 16.98], [-11.386, 6.882, 16.915], [-9.236, 8.342, 16.799], [-13.533, 5.575, 16.732], [-18.169, 6.612, 16.912], [-16.058, 8.026, 16.75], [-20.414, 5.042, 16.87], [-25.023, 6.88, 16.752], [-22.804, 8.583, 16.597], [-27.131, 5.401, 16.463], [-10.248, 7.839, 18.997], [-7.951, 4.103, 18.77], [-12.518, 5.874, 18.993], [-17.068, 7.76, 18.998], [-14.815, 4.075, 18.775], [-19.366, 5.869, 18.988], [-23.905, 7.793, 18.869], [-21.7, 4.046, 18.845], [-26.257, 5.949, 18.869], [-10.15, 5.191, 18.88], [-8.025, 6.801, 18.727], [-12.586, 8.549, 18.933], [-17.016, 5.136, 18.913], [-14.792, 6.813, 18.618], [-19.428, 8.574, 19.016], [-23.902, 5.17, 18.94], [-21.646, 6.8, 18.861], [-26.217, 8.657, 19.016], [-9.054, 5.877, 21.017], [-27.31, 7.702, 21.017], [-11.336, 4.052, 21.017], [-15.9, 5.877, 21.017], [-13.618, 7.702, 21.017], [-18.182, 4.052, 21.017], [-22.746, 5.877, 21.017], [-20.464, 7.702, 21.017], [-25.028, 4.052, 21.017], [-11.336, 6.789, 21.017], [-9.054, 8.614, 21.017], [-13.618, 4.965, 21.017], [-18.182, 6.789, 21.017], [-15.9, 8.614, 21.017], [-20.464, 4.965, 21.017], [-25.028, 6.789, 21.017], [-22.746, 8.614, 21.017], [-27.31, 4.965, 21.017], [-10.195, 7.702, 23.114], [-7.913, 4.052, 23.114], [-12.477, 5.877, 23.114], [-17.041, 7.702, 23.114], [-14.759, 4.052, 23.114], [-19.323, 5.877, 23.114], [-23.887, 7.702, 23.114], [-21.605, 4.052, 23.114], [-26.169, 5.877, 23.114], [-10.195, 4.965, 23.114], [-7.913, 6.789, 23.114], [-12.477, 8.614, 23.114], [-17.041, 4.965, 23.114], [-14.759, 6.789, 23.114], [-19.323, 8.614, 23.114], [-23.887, 4.965, 23.114], [-21.605, 6.789, 23.114], [-26.169, 8.614, 23.114]]}, "run_times": ["search of a film's placings with PET-MAD (168 atoms): 264 s on 16 vCPUs (AMD EPYC).", "r²SCAN+rVV10 relaxation of a slab, 5 runs (72 to 168 atoms): 165 to 1,244 s each on 16 vCPUs (AMD EPYC, Intel Xeon).", "r²SCAN+rVV10 levels of a slab (168 atoms): 262 s on 16 vCPUs (AMD EPYC)."]}